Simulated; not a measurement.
{"formula": "GeMoO4", "space_group": "I4_1md", "property": "infrared spectrum", "method": {"name": "r²SCAN+U (U = 2.7 eV on Mo), from the harmonic vibrations at Γ and the Born charges, with those charges from Berry phases, and with the electronic permittivity in HSE06", "program": "dft", "known_error": "In our tests of r²SCAN on 200 measured infrared and Raman lines of 41 crystals, half of the frequencies were within 1.6% and nine in ten within 7%, soft ones worst, but no intensity was compared with a measurement; none of those tests was on a magnet."}, "notes": ["In our tests HSE06's electronic permittivity was 5% below the measured one in MnO, and 7 to 25% below PBEsol+U's in four oxides.", "By symmetry, the optical modes are 6B1 + 2B2, seen in Raman spectra alone; 5A1 + 9E, seen in both Raman and infrared spectra; and 2A2, seen in neither.", "Only a few kinds of bond are examined in naming a mode's motion, so it may also stretch others.", "The lines are at their harmonic, transverse frequencies. Stability away from Γ wasn't calculated. Intensities are areas, averaged over directions and for a mole of the formula as it's written. A relative one has the largest as 100, and is null where symmetry forbids the line. Brackets give the direction of the field that is absorbed. Only the main shares of the kinetic energy are given.", "The remaining notes are on the crystal's structure and ground state.", "The gap in r²SCAN+U may be too narrow, but a U on Mo or W can also open a gap in a crystal that is really a metal.", "r²SCAN+U can choose the wrong magnetic order, or give one to a crystal that really has none."], "caution": "Some of these results are doubtful; see the notes after them.", "structure": {"cell": {"a": 6.404, "c": 6.113}, "sites": [["Ge", "4a", 0, 0, 0], ["Mo", "4a", 0, 0, 0.4978], ["O", "8b", 0, 0.304, 0.0169], ["O", "8b", 0, 0.3067, 0.485]], "relaxed_in": "r²SCAN+U (U = 2.7 eV on Mo)", "starting_structure": "a calculated one from the Alexandria database"}, "values": {"infrared_active_lines": 14, "strongest_line_cm-1": 470, "its_intensity_km_per_mol": 1746, "total_intensity_km_per_mol": 6977, "highest_polar_longitudinal_frequency_cm-1": 769, "lines": [{"frequency_cm-1": 161, "symmetry": "B2", "relative_intensity": null, "raman_active": true, "kinetic_energy": "O 100%"}, {"frequency_cm-1": 166, "symmetry": "E (⊥ c)", "relative_intensity": 2, "raman_active": true, "kinetic_energy": "Mo 49%, Ge 32%, O 19%"}, {"frequency_cm-1": 201, "symmetry": "E (⊥ c)", "relative_intensity": 0, "raman_active": true, "kinetic_energy": "Ge 62%, Mo 30%"}, {"frequency_cm-1": 202, "symmetry": "B1", "relative_intensity": null, "raman_active": true, "kinetic_energy": "Mo 53%, Ge 41%"}, {"frequency_cm-1": 286, "symmetry": "E (⊥ c)", "relative_intensity": 36, "raman_active": true, "kinetic_energy": "O 77%, Ge 19%"}, {"frequency_cm-1": 312, "symmetry": "A2", "relative_intensity": null, "raman_active": false, "kinetic_energy": "O 100%"}, {"frequency_cm-1": 315, "symmetry": "E (⊥ c)", "relative_intensity": 69, "raman_active": true, "kinetic_energy": "O 76%, Mo 22%"}, {"frequency_cm-1": 323, "symmetry": "E (⊥ c)", "relative_intensity": 0, "raman_active": true, "kinetic_energy": "Ge 48%, Mo 39%"}, {"frequency_cm-1": 326, "symmetry": "B2", "relative_intensity": null, "raman_active": true, "kinetic_energy": "O 100%"}, {"frequency_cm-1": 374, "symmetry": "B1", "relative_intensity": null, "raman_active": true, "kinetic_energy": "Ge 55%, Mo 40%"}, {"frequency_cm-1": 377, "symmetry": "A1 (∥ c)", "relative_intensity": 4, "raman_active": true, "kinetic_energy": "Ge 60%, Mo 37%"}, {"frequency_cm-1": 432, "symmetry": "A2", "relative_intensity": null, "raman_active": false, "kinetic_energy": "O 100%"}, {"frequency_cm-1": 460, "symmetry": "E (⊥ c)", "relative_intensity": 0, "raman_active": true, "kinetic_energy": "O 95%", "motion": "stretches Ge–O and Mo–O"}, {"frequency_cm-1": 470, "symmetry": "A1 (∥ c)", "relative_intensity": 100, "raman_active": true, "kinetic_energy": "O 75%, Mo 17%", "motion": "stretches Ge–O and Mo–O"}, {"frequency_cm-1": 525, "symmetry": "A1 (∥ c)", "relative_intensity": 8, "raman_active": true, "kinetic_energy": "O 95%", "motion": "stretches Ge–O"}, {"frequency_cm-1": 529, "symmetry": "E (⊥ c)", "relative_intensity": 31, "raman_active": true, "kinetic_energy": "O 96%", "motion": "stretches Mo–O"}, {"frequency_cm-1": 538, "symmetry": "B1", "relative_intensity": null, "raman_active": true, "kinetic_energy": "O 95%", "motion": "stretches Mo–O"}, {"frequency_cm-1": 562, "symmetry": "E (⊥ c)", "relative_intensity": 56, "raman_active": true, "kinetic_energy": "O 97%", "motion": "stretches Ge–O"}, {"frequency_cm-1": 570, "symmetry": "B1", "relative_intensity": null, "raman_active": true, "kinetic_energy": "O 96%", "motion": "stretches Mo–O and Ge–O"}, {"frequency_cm-1": 601, "symmetry": "E (⊥ c)", "relative_intensity": 93, "raman_active": true, "kinetic_energy": "O 92%", "motion": "stretches Mo–O"}, {"frequency_cm-1": 646, "symmetry": "A1 (∥ c)", "relative_intensity": 0, "raman_active": true, "kinetic_energy": "O 100%", "motion": "stretches Mo–O"}, {"frequency_cm-1": 707, "symmetry": "B1", "relative_intensity": null, "raman_active": true, "kinetic_energy": "O 99%", "motion": "stretches Ge–O"}, {"frequency_cm-1": 768, "symmetry": "A1 (∥ c)", "relative_intensity": 0, "raman_active": true, "kinetic_energy": "O 99%", "motion": "stretches Mo–O and Ge–O"}, {"frequency_cm-1": 801, "symmetry": "B1", "relative_intensity": null, "raman_active": true, "kinetic_energy": "O 100%", "motion": "stretches Mo–O"}]}, "ground_state": {"method": "r²SCAN+U", "program": "dft", "energy_above_hull_meV_per_atom": 32, "magnetic_order": "ferromagnetic"}, "notes_on_the_results": {"notes": ["The second strongest line, at 601 cm⁻¹, is 93% as strong as the strongest, so a small error could make them change places.", "The Born charges, as means over directions and each element's atoms, are 4.57 for Ge, 5.15 for Mo and −2.43 for O. A line's dipole needn't follow from the mean Born charges, since their principal values run from 3.19 to 7.64 for Mo and from −4.55 to −1.18 for O.", "The remaining notes are on the crystal's structure and ground state.", "The gap depends on the magnetic order: on the k-points of the final runs in r²SCAN+U, an order with opposed spins at +10.7 meV per Mo has a gap about 0.5 eV wider than the given order's."]}, "run_times": {"this_property": ["r²SCAN+U finite-difference Γ-point phonons with their ground state (12 atoms, 192 k-points, spin-polarised): 5.0 min on 16 vCPUs (AMD EPYC).", "r²SCAN+U single point with Berry-phase polarisation, 5 runs (12 atoms, 7×7×7 k-mesh, spin-polarised): 88 s to 2.1 min each on 4 vCPUs (AMD EPYC), summing to 9.6 min.", "r²SCAN+U single point with Berry-phase polarisation, 10 runs (12 atoms, 7×7×7 k-mesh, spin-polarised): 47 to 96 s each on 16 vCPUs (AMD EPYC), summing to 12 min.", "HSE06 single point (12 atoms, 4×4×4 k-mesh, spin-polarised): 57 s on 16 vCPUs (AMD EPYC).", "HSE06 DFPT permittivity and Born charges with their ground state (12 atoms, 4×4×4 k-mesh, 6×6×6 k-mesh for the field's response in a reduced basis, 8×8×8 k-mesh for the sum of the electric susceptibility, 3×3×3 k-mesh for the exact exchange in that response, spin-polarised): 15 min on 32 vCPUs (AMD EPYC).", "Together these used 13 vCPU-hours."]}}